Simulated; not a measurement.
{"formula": "Sr3(PO4)2", "space_group": "R-3m", "property": "the elastic constants, and the bulk, shear and Young's moduli, in a hybrid", "method": {"name": "small strains in a hybrid, starting from the crystal as relaxed in r²SCANh", "program": "dft", "run_in": "r²SCANh", "as_run": ["The DFT code strained the relaxed crystal in r²SCANh. Its stresses are corrected for a coarse k-mesh by runs of r²SCAN."], "in_general": "The crystal is strained slightly along each independent direction, in the hybrid that relaxed it and its own magnetic order. Each cell's atoms are relaxed on a coarse k-mesh, and r²SCAN's change of stress on a fine one corrects for that, except in a magnetic or correlated insulator, or where a strain nearly closes r²SCAN's gap. The moduli are Hill's means at 0 K. The DFT code relaxes the crystal and each strained cell's atoms, and gives the stresses. Our own scripts combine them and fit the constants."}, "notes": ["The DFT code strained the relaxed crystal in r²SCANh. Its stresses are corrected for a coarse k-mesh by runs of r²SCAN."], "values": {"bulk_modulus_in_GPa": 98, "shear_modulus_in_GPa": 51, "Young's_modulus_in_GPa": 129}, "structure": {"cell": {"a": 5.381, "c": 19.775}, "sites": [["Sr", "3a", 0, 0, 0], ["Sr", "6c", 0, 0, 0.2065], ["P", "6c", 0, 0, 0.4067], ["O", "6c", 0, 0, 0.3295], ["O", "18h", 0.1558, 0.8442, 0.5669]], "relaxed_in": "r²SCANh", "starting_structure": "a measured one from the Crystallography Open Database"}, "notes_on_the_results": {"notes": ["Elastic constants in GPa (atoms relaxed under strains of about 1%, x along a and y in the plane of a and b): C₁₁ = 162, C₁₂ = 66.8, C₁₃ = 56.0, C₃₃ = 205, C₄₄ = 48.5, C₁₄ = −10.9.", "A polycrystal, by Hill's mean: bulk modulus 98.2 GPa, shear modulus 50.5 GPa, Young's modulus 129 GPa, Poisson's ratio 0.28.", "Held at r²SCANh's lattice and not its own, and with its atoms relaxed, r²SCAN gives a bulk modulus of 99.9 GPa and a shear modulus of 51.2 GPa."]}, "run_times": {"this_calculation": ["r²SCAN relaxation in a fixed cell for the elastic constants (13 atoms, 128 k-points, 5 steps): 17 s on 4 vCPUs (AMD EPYC).", "r²SCAN relaxation in a fixed cell for the elastic constants, 4 runs (13 atoms, 128 k-points): from 7 s to 13 s (both of those: 5 steps) on 16 vCPUs (AMD EPYC), summing to 40 s.", "r²SCANh relaxation in a fixed cell for the elastic constants, 4 runs (13 atoms, 25 k-points): from 6 s to 12 s (both of those: 2 steps) on 16 vCPUs, summing to 36 s.", "r²SCAN single point for the elastic constants, 8 runs (13 atoms): from 5 s (25 k-points) to 9 s (128 k-points) on 4 vCPUs (AMD EPYC), summing to 56 s.", "Together these used 25 vCPU-minutes."]}}